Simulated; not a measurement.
{"series": "Core levels of the products of the adsorption of the compounds M(NMe2)4 on hydroxylated monoclinic HfO₂(001), with 7.6 bridging OH per nm²", "what_changes": "the central atom M", "about": "These values are gathered from the members' own records, and the series may have further members that aren't given here. A pair of members is compared in the methods that have both. The methods disagree on it if two put it in opposite orders, each by more than any stated margin, and it's otherwise too close to tell if one is within that margin. Signs are counted likewise. A percentage is null where the mean size is within the margin. Agreement between methods doesn't show that they're right.", "quantities": [{"quantity": "shift of the named atom's line from the free molecule's, in eV", "methods_and_checks": ["Plane-wave PAW DFT in VASP 6.6.1, as the difference of total energies with and without a core hole, corrected on a surface for the hole's periodic images. Each functional takes the same structure, which r²SCAN+rVV10 in our DFT code relaxed, mostly from a learned potential's proposal. Each element's binding energies are tied to one measured line, so the functionals' agreement on their size shows little, and it's their changes between members that test them. The runs have a frozen core, and on our test molecules r²SCAN's 2p shifts of Al, Si, P and S were on average 6 to 7% larger than all-electron PySCF's, by up to 0.6 eV, and some metals' were off by as large a share or more. A small shift whose initial- and final-state parts nearly cancel can be off by a larger one. A member with unlike atoms of an element gives the sort that its note names. Unless the quantity names an element, that atom can be of another element from one member to the next, as the one that binds comes first. Outside metals each face has its own zero, its vacuum level, so a change of binding energy between faces includes that of their potentials, and spectra wouldn't show it as it stands. Members can differ in their site and coverage, and their own records have the known errors."], "members": [{"member": "Zr(NMe2)4", "note": "3d5/2 of Zr in C8H26N4Zr, bonded to 4 N, and to 2 O of the surface; counted from free Zr(NMe2)4's Zr bonded to 4 N; its sort is unchecked against measurements", "r²SCAN": 1.22, "HSE06": 1.28, "PBEsol": 1.11}, {"member": "Sn(NMe2)4", "note": "3d5/2 of Sn in C8H25N4Sn, bonded to 4 N, and to 2 O of the surface; counted from free Sn(NMe2)4's Sn bonded to 4 N; its sort is unchecked against measurements", "r²SCAN": 0.15, "HSE06": 0.22, "PBEsol": 0.03}, {"member": "Hf(NMe2)4", "note": "4f7/2 of Hf in C8H25HfN4, bonded to 4 N, and to 2 O of the surface; counted from free Hf(NMe2)4's Hf bonded to 4 N; its sort is unchecked against measurements", "r²SCAN": 0.9, "HSE06": 0.94, "PBEsol": 0.8}], "agreement": {"margin": 0.1, "all methods": {"on_each_member's_sign": {"agree": 2, "disagree": 0, "too_close_to_tell": 1}, "on_each_pair's_order": {"agree": 3, "disagree": 0}}, "HSE06 against r²SCAN": {"on_each_member's_sign": {"agree": 3, "disagree": 0}, "on_each_pair's_order": {"agree": 3, "disagree": 0}, "mean_difference": 0.0567, "mean_absolute_difference_as_percent_of_the_mean_size": 7.5, "mean_absolute_difference_in_changes_between_members_as_percent_of_their_mean_size": 2.8}, "PBEsol against r²SCAN": {"on_each_member's_sign": {"agree": 2, "disagree": 0, "too_close_to_tell": 1}, "on_each_pair's_order": {"agree": 3, "disagree": 0}, "mean_difference": -0.11, "mean_absolute_difference_as_percent_of_the_mean_size": 14.5, "mean_absolute_difference_in_changes_between_members_as_percent_of_their_mean_size": 1.9}}}, {"quantity": "N 1s binding energy from the clean face's vacuum level, in eV", "methods_and_checks": ["Plane-wave PAW DFT in VASP 6.6.1, as the difference of total energies with and without a core hole, corrected on a surface for the hole's periodic images. Each functional takes the same structure, which r²SCAN+rVV10 in our DFT code relaxed, mostly from a learned potential's proposal. Each element's binding energies are tied to one measured line, so the functionals' agreement on their size shows little, and it's their changes between members that test them. The runs have a frozen core, and on our test molecules r²SCAN's 2p shifts of Al, Si, P and S were on average 6 to 7% larger than all-electron PySCF's, by up to 0.6 eV, and some metals' were off by as large a share or more. A small shift whose initial- and final-state parts nearly cancel can be off by a larger one. A member with unlike atoms of an element gives the sort that its note names. Unless the quantity names an element, that atom can be of another element from one member to the next, as the one that binds comes first. Outside metals each face has its own zero, its vacuum level, so a change of binding energy between faces includes that of their potentials, and spectra wouldn't show it as it stands. Members can differ in their site and coverage, and their own records have the known errors."], "members": [{"member": "Zr(NMe2)4", "note": "1s of N in C8H26N4Zr, bonded to H, 2 C and Zr; its sort is unchecked against measurements", "r²SCAN": 404.53, "HSE06": 404.66, "PBEsol": 404.55}, {"member": "Sn(NMe2)4", "note": "1s of N in C8H25N4Sn, bonded to 2 C and Sn, and to Hf of the surface; its sort is unchecked against measurements", "r²SCAN": 403.28, "HSE06": 403.39, "PBEsol": 403.42}, {"member": "Hf(NMe2)4", "note": "1s of N in C8H25HfN4, bonded to 2 C and Hf, and to Hf of the surface; its sort is unchecked against measurements", "r²SCAN": 402.88, "HSE06": 402.99, "PBEsol": 403.01}], "agreement": {"margin": 0.1, "all methods": {"on_each_member's_sign": {"agree": 3, "disagree": 0}, "on_each_pair's_order": {"agree": 3, "disagree": 0}}, "HSE06 against r²SCAN": {"on_each_member's_sign": {"agree": 3, "disagree": 0}, "on_each_pair's_order": {"agree": 3, "disagree": 0}, "mean_difference": 0.117, "mean_absolute_difference_as_percent_of_the_mean_size": 0.0, "mean_absolute_difference_in_changes_between_members_as_percent_of_their_mean_size": 1.2}, "PBEsol against r²SCAN": {"on_each_member's_sign": {"agree": 3, "disagree": 0}, "on_each_pair's_order": {"agree": 3, "disagree": 0}, "mean_difference": 0.0967, "mean_absolute_difference_as_percent_of_the_mean_size": 0.0, "mean_absolute_difference_in_changes_between_members_as_percent_of_their_mean_size": 7.3}}}, {"quantity": "C 1s binding energy from the clean face's vacuum level, in eV", "methods_and_checks": ["Plane-wave PAW DFT in VASP 6.6.1, as the difference of total energies with and without a core hole, corrected on a surface for the hole's periodic images. Each functional takes the same structure, which r²SCAN+rVV10 in our DFT code relaxed, mostly from a learned potential's proposal. Each element's binding energies are tied to one measured line, so the functionals' agreement on their size shows little, and it's their changes between members that test them. The runs have a frozen core, and on our test molecules r²SCAN's 2p shifts of Al, Si, P and S were on average 6 to 7% larger than all-electron PySCF's, by up to 0.6 eV, and some metals' were off by as large a share or more. A small shift whose initial- and final-state parts nearly cancel can be off by a larger one. A member with unlike atoms of an element gives the sort that its note names. Unless the quantity names an element, that atom can be of another element from one member to the next, as the one that binds comes first. Outside metals each face has its own zero, its vacuum level, so a change of binding energy between faces includes that of their potentials, and spectra wouldn't show it as it stands. Members can differ in their site and coverage, and their own records have the known errors."], "members": [{"member": "Zr(NMe2)4", "note": "1s of C in C8H26N4Zr, bonded to 3 H and N; its sort is unchecked against measurements", "r²SCAN": 291.28, "HSE06": 291.34, "PBEsol": 291.17}, {"member": "Sn(NMe2)4", "note": "1s of C in C8H25N4Sn, bonded to 3 H and N; its sort is unchecked against measurements", "r²SCAN": 290.92, "HSE06": 290.99, "PBEsol": 290.86}, {"member": "Hf(NMe2)4", "note": "1s of C in C8H25HfN4, bonded to 3 H and N; the mean of 2 at 290.01 and 6 at 291.04 in r²SCAN; its sort is unchecked against measurements", "r²SCAN": 290.78, "HSE06": 290.83, "PBEsol": 290.71}], "agreement": {"margin": 0.1, "all methods": {"on_each_member's_sign": {"agree": 3, "disagree": 0}, "on_each_pair's_order": {"agree": 3, "disagree": 0}}, "HSE06 against r²SCAN": {"on_each_member's_sign": {"agree": 3, "disagree": 0}, "on_each_pair's_order": {"agree": 3, "disagree": 0}, "mean_difference": 0.06, "mean_absolute_difference_as_percent_of_the_mean_size": 0.0, "mean_absolute_difference_in_changes_between_members_as_percent_of_their_mean_size": 4.0}, "PBEsol against r²SCAN": {"on_each_member's_sign": {"agree": 3, "disagree": 0}, "on_each_pair's_order": {"agree": 3, "disagree": 0}, "mean_difference": -0.08, "mean_absolute_difference_as_percent_of_the_mean_size": 0.0, "mean_absolute_difference_in_changes_between_members_as_percent_of_their_mean_size": 10.0}}}, {"quantity": "shift from the substrate's own line, of a surface atom that the species has changed, in eV", "methods_and_checks": ["Plane-wave PAW DFT in VASP 6.6.1, as the difference of total energies with and without a core hole, corrected on a surface for the hole's periodic images. Each functional takes the same structure, which r²SCAN+rVV10 in our DFT code relaxed, mostly from a learned potential's proposal. Each element's binding energies are tied to one measured line, so the functionals' agreement on their size shows little, and it's their changes between members that test them. The runs have a frozen core, and on our test molecules r²SCAN's 2p shifts of Al, Si, P and S were on average 6 to 7% larger than all-electron PySCF's, by up to 0.6 eV, and some metals' were off by as large a share or more. A small shift whose initial- and final-state parts nearly cancel can be off by a larger one. A member with unlike atoms of an element gives the sort that its note names. Unless the quantity names an element, that atom can be of another element from one member to the next, as the one that binds comes first. Outside metals each face has its own zero, its vacuum level, so a change of binding energy between faces includes that of their potentials, and spectra wouldn't show it as it stands. Members can differ in their site and coverage, and their own records have the known errors."], "members": [{"member": "Zr(NMe2)4", "note": "1s of surface O bonded to 2 Hf, and to Zr of the species; its sort is unchecked against measurements", "r²SCAN": 0.06, "HSE06": 0.09, "PBEsol": 0.05}, {"member": "Sn(NMe2)4", "note": "4f7/2 of surface Hf bonded to 6 O, and to N of the species; its sort is unchecked against measurements", "r²SCAN": 0.06, "HSE06": 0.09, "PBEsol": 0.03}, {"member": "Hf(NMe2)4", "note": "4f7/2 of surface Hf bonded to 6 O, and to N of the species; its sort is unchecked against measurements", "r²SCAN": 0.05, "HSE06": 0.08, "PBEsol": 0.03}], "agreement": {"margin": 0.1, "all methods": {"on_each_member's_sign": {"agree": 0, "disagree": 0, "too_close_to_tell": 3}, "on_each_pair's_order": {"agree": 0, "disagree": 0, "too_close_to_tell": 3}}, "HSE06 against r²SCAN": {"on_each_member's_sign": {"agree": 0, "disagree": 0, "too_close_to_tell": 3}, "on_each_pair's_order": {"agree": 0, "disagree": 0, "too_close_to_tell": 3}, "mean_difference": 0.03, "mean_absolute_difference_as_percent_of_the_mean_size": null, "mean_absolute_difference_in_changes_between_members_as_percent_of_their_mean_size": null}, "PBEsol against r²SCAN": {"on_each_member's_sign": {"agree": 0, "disagree": 0, "too_close_to_tell": 3}, "on_each_pair's_order": {"agree": 0, "disagree": 0, "too_close_to_tell": 3}, "mean_difference": -0.02, "mean_absolute_difference_as_percent_of_the_mean_size": null, "mean_absolute_difference_in_changes_between_members_as_percent_of_their_mean_size": null}}}]}